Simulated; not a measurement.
{"material": "amorphous SiO₂/largely crystalline HfO₂ with an oxide layer of 50% Al and 50% Ba", "family": "dipole layers between amorphous silica and largely crystalline hafnia", "design": {"dopant": "Ba", "codopant": "Al", "share": 50}, "added_cations_1e14_per_cm2": {"Al": 3.63, "Ba": 3.63}, "method": "Learned potentials made this structure. NEP89 quenched the two films, and PET-MAD relaxed them, and then, with every mass set to 25 u, melted the middle of the stack at 5000 K, held it at 3200 K for 4.5 ps, cooled it to 1400 K in 9 ps and then to 100 K, and relaxed it. r²SCAN at 500 eV (PAW, Γ point, dipole correction) then relaxed it for up to 12 steps, towards 0.12 eV/Å. Atoms tagged 0 stayed where the potentials put them, and those tagged 2 moved as one body. The undoped stacks' and crystalline oxides' values were calculated beforehand in the DFT code, with the same PAW files. A threshold shift is the vacuum step of a blank, which is the same stack with a layer of HfO₂, less this stack's.", "check_against_measurements": "This method missed its check: for six elements, differences between mean shifts were 0.32 V off, where 0.25 was allowed and predicting no change gives 0.44. That supports a large change's direction, and not its size. The other quantities are unchecked. Measured with Al alone, in other stacks: +40 mV for each 10¹⁴/cm² (Suarez-Segovia et al., IEEE Electron Device Letters), and +0.12 V for 0.56 nm of its oxide (Zheng et al., IEEE Transactions on Electron Devices, 2022). No measured shift was compared for Ba.", "limits": "There is no silicon channel, gate metal or fixed charge, and the layer was put at the interface by hand. The potentials have no explicit long-range electrostatics. PET-MAD's energies favour large dipoles more than r²SCAN's do, so it probably exaggerates differences between layers. The slab's free faces can set its gap. The melt's height is fixed by an assumed volume for each oxide, which the added thickness mostly repeats.", "note": "This is one small glass. Its step scatters from glass to glass by 0.6 to 1.2 V, depending on the layer, so only the mean of many is a prediction. A state's shares are as the DFT code divides it among the atoms, and another division would give other shares.", "zero_of_the_shifts": "The blank only adds HfO₂ to HfO₂, which should shift nothing, yet its vacuum step lies 0.26 ± 0.05 V from that of the stack with no layer, for an unknown cause. So the zero of these shifts is unsure by about that much, and those from the blank were mostly more negative than the measured ones.", "threshold_shift_of_all_cells_V": {"mean": -0.695, "standard_error": 0.081, "cells": 128, "mean_from_the_stack_with_no_layer": -0.43}, "r2SCAN": {"vacuum_step_hafnia_less_silica_eV": -0.924, "slab_gap_eV": 3.918, "highest_filled_state_shares": {"Si": 0.05, "O": 0.9, "Hf": 0.0, "Ba": 0.05, "Al": 0.01}, "lowest_empty_state_shares": {"Si": 0.0, "O": 0.43, "Hf": 0.56, "Ba": 0.01, "Al": 0.01}, "threshold_shift_V": -0.556, "largest_force_left_eV_per_angstrom": 0.119, "dopants": {"Al": {"effective_coordination_number": 3.88, "oxygen_bond_angstrom": 1.76, "share_of_its_oxygens_on_Si": 0.43, "share_of_its_oxygens_on_Hf": 0.57}, "Ba": {"effective_coordination_number": 6.95, "oxygen_bond_angstrom": 2.778, "share_of_its_oxygens_on_Si": 0.38, "share_of_its_oxygens_on_Hf": 0.69}}, "Si_O_Si_bridges": 42, "oxygens_on_one_Si": 12, "O_O_bonds": 0}, "structure_from_the_learned_potentials": {"cell_angstrom": [10.5, 10.5, 29.0], "elements": "Si O Si O O O O O O Si O O Si O O O Si O O O Si O O O Si O O O O O Si O Si Si Si Si Si Si O O O O O Si Si O O O Si O O Si O Si Si O O Si O Si O O O O Si O O O O O Si O O Hf O O O O O O O O Hf Hf O Hf O O Hf O O O O O O O O O Hf Hf Hf Hf Hf Hf Hf O Hf O O O O O Hf Hf Hf Hf O O O Hf O O O Hf O O O Hf O O O O O Hf Hf O O O O Hf O Hf O O Ba O O Al O O O O Ba Ba Al O Al O Ba O Al O", "tags": "001010011000010001111111000001010000111000110110110101100110010001101110211221221112112121212112221212111221111211212211222211222212122112121221111111111111111111", "positions_angstrom": [[4.132, 8.754, 5.853], [2.688, 8.373, 5.151], [9.946, 9.531, 12.08], [7.721, 10.191, 6.214], [8.585, 8.598, 12.199], [3.812, 10.216, 6.461], [1.936, 1.716, 5.971], [3.896, 3.18, 9.976], [6.545, 10.289, 11.6], [5.612, 3.394, 6.565], [0.353, 2.418, 8.061], [10.269, 0.332, 6.567], [8.254, 7.881, 8.388], [9.37, 2.828, 10.255], [8.756, 3.938, 7.823], [3.432, 5.638, 8.271], [9.342, 2.672, 8.655], [1.884, 1.766, 10.68], [3.542, 8.72, 12.712], [6.291, 2.239, 10.454], [3.366, 7.451, 11.778], [5.884, 4.858, 10.415], [8.28, 2.657, 12.675], [1.157, 6.408, 9.676], [0.407, 1.832, 6.523], [3.043, 1.366, 8.241], [9.001, 9.326, 8.371], [4.945, 4.82, 6.142], [0.233, 7.231, 5.473], [9.775, 6.372, 11.598], [9.237, 6.753, 5.911], [3.333, 7.635, 10.124], [8.638, 3.799, 6.197], [2.546, 6.866, 8.896], [3.883, 5.871, 6.716], [1.753, 7.31, 5.998], [0.662, 7.064, 11.056], [7.065, 2.352, 16.73], [4.244, 0.612, 10.441], [9.83, 2.774, 5.696], [2.514, 5.866, 5.821], [5.71, 3.415, 8.169], [0.346, 2.699, 12.513], [1.887, 2.144, 12.27], [7.04, 8.724, 5.995], [8.138, 2.998, 17.76], [0.386, 8.683, 11.033], [8.46, 1.379, 8.177], [5.478, 3.431, 9.743], [9.586, 0.537, 11.623], [4.424, 7.41, 6.741], [8.332, 7.186, 11.44], [5.634, 8.903, 5.191], [5.81, 5.475, 11.898], [9.476, 2.172, 11.736], [9.16, 6.843, 7.534], [8.917, 5.226, 5.483], [3.238, 1.695, 9.795], [8.009, 7.345, 9.877], [3.354, 1.25, 6.672], [6.888, 8.104, 7.517], [1.857, 6.774, 12.149], [7.098, 3.296, 5.9], [4.581, 2.198, 6.161], [8.854, 0.055, 7.327], [2.824, 3.4, 12.719], [7.271, 2.681, 15.164], [1.863, 7.658, 7.618], [5.866, 4.261, 13.033], [7.112, 6.416, 12.164], [5.595, 0.985, 11.305], [8.114, 7.74, 5.248], [9.166, 1.512, 23.794], [3.974, 1.468, 16.432], [0.099, 4.627, 19.529], [6.357, 1.51, 23.845], [9.167, 5.014, 23.792], [7.887, 6.582, 17.413], [1.427, 3.261, 22.033], [3.922, 8.511, 23.796], [5.759, 7.888, 18.964], [0.122, 2.087, 19.136], [7.476, 6.561, 15.5], [10.461, 10.259, 23.421], [6.626, 8.404, 15.614], [4.353, 4.615, 16.625], [3.917, 1.517, 23.791], [4.667, 5.305, 18.498], [7.794, 1.512, 22.322], [2.919, 3.001, 17.671], [3.958, 6.76, 21.836], [4.714, 10.423, 15.193], [9.173, 8.513, 23.795], [5.812, 5.532, 15.686], [2.372, 8.021, 20.099], [3.914, 5.015, 23.796], [6.356, 5.01, 23.846], [3.952, 3.268, 21.836], [7.46, 6.737, 19.39], [5.211, 6.761, 23.421], [2.993, 9.931, 14.289], [2.546, 5.012, 22.32], [9.046, 3.268, 19.529], [0.796, 6.58, 19.811], [4.015, 6.986, 19.327], [6.677, 3.262, 22.032], [10.464, 6.761, 23.417], [2.7, 5.614, 15.978], [7.94, 1.551, 20.162], [7.679, 4.883, 20.14], [0.998, 7.076, 17.781], [9.203, 3.26, 21.838], [9.59, 8.097, 17.521], [1.762, 3.261, 19.314], [7.794, 5.012, 22.321], [6.005, 9.434, 17.239], [9.206, 10.26, 21.837], [1.107, 5.012, 23.843], [7.769, 8.544, 20.348], [8.703, 10.161, 19.726], [1.107, 1.51, 23.849], [6.363, 8.513, 23.847], [6.68, 10.26, 22.029], [5.206, 3.262, 23.419], [10.307, 9.281, 19.226], [6.916, 0.731, 16.752], [6.682, 6.763, 22.035], [5.214, 10.26, 23.42], [1.43, 10.262, 22.033], [3.957, 10.258, 21.838], [2.345, 0.559, 15.909], [9.207, 6.763, 21.835], [1.914, 8.272, 15.172], [2.549, 8.513, 22.322], [2.543, 1.512, 22.322], [7.916, 9.296, 18.015], [2.452, 5.227, 20.08], [1.433, 6.763, 22.027], [5.585, 2.904, 17.21], [10.457, 3.26, 23.422], [2.657, 1.762, 20.21], [7.798, 8.512, 22.323], [1.113, 8.51, 23.844], [9.582, 7.438, 15.461], [1.962, 10.239, 18.555], [9.426, 6.937, 19.252], [10.447, 9.618, 16.587], [4.431, 3.086, 13.393], [8.42, 5.141, 14.341], [2.271, 0.845, 13.126], [4.46, 6.302, 12.136], [4.135, 3.082, 15.108], [5.237, 2.369, 19.739], [7.152, 0.056, 13.952], [0.188, 8.797, 15.098], [5.133, 1.644, 12.752], [7.529, 3.742, 13.825], [3.602, 7.893, 17.569], [0.743, 5.106, 14.112], [4.599, 0.261, 17.961], [2.342, 7.218, 16.579], [0.031, 9.574, 13.571]]}, "structure_after_r2SCAN": {"cell_angstrom": [10.5, 10.5, 29.0], "elements": "Si O Si O O O O O O Si O O Si O O O Si O O O Si O O O Si O O O O O Si O Si Si Si Si Si Si O O O O O Si Si O O O Si O O Si O Si Si O O Si O Si O O O O Si O O O O O Si O O Hf O O O O O O O O Hf Hf O Hf O O Hf O O O O O O O O O Hf Hf Hf Hf Hf Hf Hf O Hf O O O O O Hf Hf Hf Hf O O O Hf O O O Hf O O O Hf O O O O O Hf Hf O O O O Hf O Hf O O Ba O O Al O O O O Ba Ba Al O Al O Ba O Al O", "tags": "001010011000010001111111000001010000111000110110110101100110010001101110211221221112112121212112221212111221111211212211222211222212122112121221111111111111111111", "positions_angstrom": [[4.132, 8.754, 5.853], [2.688, 8.373, 5.151], [10.019, 9.43, 12.049], [7.721, 10.191, 6.214], [8.643, 8.524, 12.238], [3.812, 10.216, 6.461], [1.936, 1.716, 5.971], [3.944, 3.14, 10.013], [6.555, 10.161, 11.459], [5.612, 3.394, 6.565], [0.353, 2.418, 8.061], [10.269, 0.332, 6.567], [8.254, 7.881, 8.388], [9.38, 2.784, 10.254], [8.756, 3.938, 7.823], [3.432, 5.638, 8.271], [9.342, 2.672, 8.655], [1.889, 1.742, 10.642], [3.511, 8.608, 12.678], [6.334, 2.141, 10.37], [3.345, 7.341, 11.754], [5.982, 4.788, 10.408], [8.243, 2.456, 12.619], [1.163, 6.326, 9.63], [0.407, 1.832, 6.523], [3.043, 1.366, 8.241], [9.001, 9.326, 8.371], [4.945, 4.82, 6.142], [0.233, 7.231, 5.473], [9.754, 6.283, 11.55], [9.237, 6.753, 5.911], [3.321, 7.615, 10.12], [8.638, 3.799, 6.197], [2.546, 6.866, 8.896], [3.883, 5.871, 6.716], [1.753, 7.31, 5.998], [0.652, 6.957, 11.01], [7.019, 2.053, 16.628], [4.248, 0.552, 10.383], [9.83, 2.774, 5.696], [2.514, 5.866, 5.821], [5.71, 3.415, 8.169], [0.325, 2.633, 12.484], [1.872, 2.098, 12.233], [7.04, 8.724, 5.995], [8.144, 2.661, 17.622], [0.387, 8.574, 10.958], [8.46, 1.379, 8.177], [5.523, 3.375, 9.742], [9.67, 0.434, 11.595], [4.424, 7.41, 6.741], [8.329, 7.139, 11.439], [5.634, 8.903, 5.191], [5.824, 5.393, 11.888], [9.477, 2.061, 11.706], [9.16, 6.843, 7.534], [8.917, 5.226, 5.483], [3.258, 1.673, 9.791], [8.002, 7.348, 9.881], [3.354, 1.25, 6.672], [6.888, 8.104, 7.517], [1.839, 6.656, 12.103], [7.098, 3.296, 5.9], [4.581, 2.198, 6.161], [8.854, 0.055, 7.327], [2.821, 3.333, 12.688], [7.202, 2.419, 15.068], [1.863, 7.658, 7.618], [5.847, 4.148, 12.985], [7.103, 6.379, 12.182], [5.628, 0.888, 11.211], [8.114, 7.74, 5.248], [9.142, 1.175, 23.664], [3.973, 1.184, 16.333], [0.07, 4.295, 19.408], [6.333, 1.172, 23.714], [9.143, 4.677, 23.662], [7.828, 6.332, 17.271], [1.403, 2.924, 21.903], [3.898, 8.173, 23.665], [5.743, 7.622, 18.892], [0.097, 1.745, 19.021], [7.386, 6.324, 15.374], [10.437, 9.922, 23.291], [6.523, 8.154, 15.515], [4.318, 4.336, 16.565], [3.893, 1.18, 23.66], [4.72, 5.034, 18.434], [7.77, 1.174, 22.191], [2.941, 2.732, 17.618], [3.934, 6.423, 21.706], [4.573, 10.242, 14.986], [9.149, 8.175, 23.665], [5.765, 5.265, 15.607], [2.344, 7.706, 19.984], [3.89, 4.677, 23.666], [6.332, 4.673, 23.716], [3.928, 2.93, 21.705], [7.435, 6.398, 19.272], [5.187, 6.424, 23.291], [2.811, 9.784, 14.205], [2.522, 4.675, 22.189], [9.022, 2.929, 19.408], [0.761, 6.256, 19.682], [4.008, 6.693, 19.241], [6.653, 2.924, 21.902], [10.44, 6.424, 23.287], [2.683, 5.339, 15.911], [7.908, 1.22, 20.034], [7.66, 4.542, 20.01], [0.979, 6.788, 17.66], [9.179, 2.923, 21.708], [9.553, 7.786, 17.403], [1.733, 2.941, 19.22], [7.77, 4.674, 22.191], [5.969, 9.095, 17.207], [9.182, 9.922, 21.707], [1.083, 4.674, 23.712], [7.786, 8.201, 20.22], [8.704, 9.832, 19.611], [1.083, 1.173, 23.718], [6.339, 8.175, 23.717], [6.656, 9.923, 21.899], [5.182, 2.924, 23.289], [10.284, 8.9, 19.119], [6.815, 0.437, 16.624], [6.658, 6.425, 21.904], [5.19, 9.922, 23.289], [1.406, 9.924, 21.903], [3.933, 9.921, 21.708], [2.269, 0.354, 15.885], [9.183, 6.425, 21.705], [1.878, 8.02, 15.117], [2.525, 8.175, 22.191], [2.519, 1.174, 22.192], [7.894, 9.02, 17.909], [2.422, 4.905, 19.951], [1.409, 6.426, 21.897], [5.567, 2.627, 17.149], [10.433, 2.923, 23.291], [2.625, 1.428, 20.091], [7.775, 8.174, 22.192], [1.09, 8.172, 23.714], [9.535, 7.193, 15.306], [1.923, 9.932, 18.45], [9.388, 6.561, 19.096], [10.375, 9.344, 16.493], [4.419, 2.948, 13.337], [8.369, 4.9, 14.262], [2.241, 0.795, 13.074], [4.456, 6.201, 12.077], [4.134, 2.838, 15.046], [5.208, 2.018, 19.637], [7.014, -0.176, 13.876], [0.161, 8.541, 15.01], [5.174, 1.552, 12.657], [7.463, 3.513, 13.762], [3.614, 7.594, 17.469], [0.616, 4.952, 14.073], [4.56, -0.061, 17.855], [2.336, 6.948, 16.484], [0.226, 9.394, 13.5]]}, "run_times": ["melt and quench of 2 cells with the learned potential PET-MAD, 64 runs (162 atoms): 2,515 to 5,271 s each on 4 vCPUs (AMD EPYC, Intel Xeon).", "r²SCAN relaxation, 128 runs (162 atoms): 84 to 915 s each on 16 vCPUs (AMD EPYC, Intel Xeon).", "HSE06 single point, 4 runs (162 atoms): 379 to 1,149 s each on 16 vCPUs (AMD EPYC, Intel Xeon)."]}